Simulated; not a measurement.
{"formula": "La2ZnScS5", "space_group": "Cmc2_1", "property": "Bader charges", "method": {"name": "r²SCAN, with Bader's analysis of the density", "program": "our DFT code", "known_error": "In our tests on over 100 crystals, our DFT code's and VASP's mean charges of an element differed by 0.01 e in the median, and by about 0.3 e at most, in perchlorates, where our DFT code's match a calculation with all the electrons."}, "notes": ["Sites are numbered by element in the order of the structure's list, and are given only where an element's atoms differ by 0.05 e or more.", "A Bader charge is not an oxidation state: in a salt it's usually smaller, and in an alloy it also counts how the atoms share the space.", "Our own script averages the atoms' charges, and gives any maximum of the density on a bond between two like atoms of a non-metal or metalloid to those atoms.", "Electrons between the atoms, as in an electride, count as an atom's unless the density has a maximum there."], "structure": {"cell": {"a": 3.893, "b": 16.856, "c": 11.851}, "sites": [["La", "4a", 0, 0.1172, 0], ["La", "4a", 0, 0.1327, 0.3754], ["Zn", "4a", 0, 0.4481, 0.2396], ["Sc", "4a", 0, 0.2007, 0.6722], ["S", "4a", 0, 0.0475, 0.6377], ["S", "4a", 0, 0.2912, 0.025], ["S", "4a", 0, 0.3117, 0.323], ["S", "4a", 0, 0.3528, 0.6837], ["S", "4a", 0, 0.4959, 0.9136]], "relaxed_in": "r²SCAN", "starting_structure": "a calculated one from the Alexandria database"}, "values": {"mean_charges_e": {"La": 1.84, "Zn": 0.91, "Sc": 1.78, "S": -1.27}, "charges_of_unlike_sites_e": {"S1": -1.1, "S2": -1.35, "S3": -1.35, "S4": -1.36, "S5": -1.21}, "mean_basin_volumes_Å3": {"La": 21.0, "Zn": 12.2, "Sc": 10.5, "S": 25.9}}, "ground_state": {"method": "r²SCAN", "program": "our DFT code", "energy_above_hull_meV_per_atom": 51, "magnetic_order": "none"}, "run_times": {"this_property": ["Our DFT code, r²SCAN single point with Bader charges (18 atoms, 240 k-points): 34 s on 16 vCPUs (AMD EPYC)."]}}